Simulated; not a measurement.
{"formula": "CaRhTeO6", "space_group": "P312", "property": "effective masses", "method": {"name": "r²SCAN without spin–orbit coupling or phonons, as the bare bands' conductivity masses, averaged over each edge's carriers at 300 K", "program": "The DFT code and BoltzTraP2 26.3.1", "known_error": "We have no test on magnets or on bands as narrow as its electrons', whose masses depend strongly on the functional, and whose real carriers often hop as small polarons."}, "notes": ["A carrier's mass is the harmonic mean over directions.", "The distance to the next band is the least at one k-point, among the states within 0.1 eV of the edge.", "The masses are averaged over magnetic domains.", "A density-of-states mass is that of one band with both spins which would hold as many carriers.", "Spin–orbit coupling on its heavy atoms can change the masses markedly.", "The moments are held in their order, which a real crystal may have lost at 300 K. Another order, even of nearly the same energy, can halve or double a heavy mass.", "The remaining notes are on the crystal's structure and ground state.", "The magnetic orders were compared without spin–orbit coupling, which is strong on Rh, and can change which is lowest.", "r²SCAN can choose the wrong magnetic order, or give one to a crystal that really has none."], "caution": "Some of these results are doubtful; see the notes after them.", "values": {"electron_mass_mₑ": 8.9, "electron_masses_by_direction_mₑ": {"in the ab plane": 6.6, "along c": 30}, "electron_density_of_states_mass_mₑ": 7.9, "effective_density_of_conduction_states_at_300_K_per_cm3": 5.6e+20, "conduction_bottom_at": "A", "distance_to_the_next_conduction_band_of_its_spin_eV": 2.29, "distance_to_the_conduction_bottom_of_the_other_spin_eV": 2.12, "hole_mass_mₑ": 2.5, "hole_masses_by_direction_mₑ": {"in the ab plane": 2.3, "along c": 3.1}, "hole_density_of_states_mass_mₑ": 1.6, "effective_density_of_valence_states_at_300_K_per_cm3": 5.2e+19, "valence_top_at": "M", "distance_to_the_next_valence_band_of_its_spin_eV": 0.36, "distance_to_the_valence_top_of_the_other_spin_eV": 0.25}, "structure": {"cell": {"a": 5.178, "c": 5.021}, "sites": [["Ca", "1a", 0, 0, 0], ["Rh", "1d", "1/3", "2/3", 0.5], ["Te", "1f", "2/3", "1/3", 0.5], ["O", "6l", 0.3694, 0.0073, 0.7133]], "relaxed_in": "r²SCAN", "starting_structure": "a calculated one, made by putting other elements into a structure from the Materials Project or the Crystallography Open Database and relaxing it with the learned potential PET-OMat"}, "ground_state": {"method": "r²SCAN", "program": "dft", "energy_above_hull_meV_per_atom": 15, "magnetic_order": "ferromagnetic", "kind_of_order_is_decided_in_this_method": false}, "notes_on_the_results": {"notes": ["The gap of these bands, 0.22 eV, is well under HSE06's, 1.67, but HSE06 can overstate the gaps of such compounds, so either may be the nearer.", "The real crystal may be a metal, without these band edges.", "The remaining notes are on the crystal's structure and ground state.", "The magnetic order is undecided, since the lowest states are too close to rank with confidence.", "A distortion to a lower symmetry strains the crystal by up to 1.2% and shifts atoms by up to 0.05 Å, which is averaged out in the structure that is given.", "Without a U, the gap in r²SCAN of a compound with moments on an open d shell can be several times too narrow."]}, "run_times": {"this_property": ["r²SCAN single point with band energies, 4 runs (9 atoms, 360 k-points, spin-polarised): from 27 s (bands at 129 k-points) to 58 s (bands at 297 k-points) on 16 vCPUs, summing to 2.5 min.", "BoltzTraP2, band interpolation and Boltzmann transport (9 atoms, 5 bands, 386 irreducible k-points): 6 s on 4 vCPUs (Intel Xeon).", "Together these used 41 vCPU-minutes."]}}